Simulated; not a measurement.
{"formula": "NaScSi2O6", "space_group": "C2/c", "property": "effective masses", "method": {"name": "r²SCAN without spin–orbit coupling or phonons, as the bare bands' conductivity masses, averaged over each edge's carriers at 300 K", "program": "The DFT code and BoltzTraP2 26.3.1"}, "notes": ["A carrier's mass is the harmonic mean over directions.", "The distance to the next band is the least at one k-point, among the states within 0.1 eV of the edge.", "Coordinates of k are in the reciprocal axes of the conventional cell.", "The remaining notes are on the crystal's structure and ground state.", "The gap in r²SCAN is typically 20 to 30% too narrow, by our tests."], "caution": "Some of these results are doubtful; see the notes after them.", "values": {"electron_mass_mₑ": 6.1, "electron_masses_by_direction_mₑ": {"along c": 2.9, "normal to the bc plane": 11, "along b": 17}, "electron_density_of_states_mass_mₑ": 9.3, "effective_density_of_conduction_states_at_300_K_per_cm3": 7.1e+20, "conduction_bottom_at": "near k = (0.12, 0, −0.45)", "distance_to_the_next_conduction_band_eV": 0.0, "hole_mass_mₑ": 2.4, "hole_masses_by_direction_mₑ": {"along b": 1.8, "at 22° from [10−1]": 1.9, "at 12° from [101]": 5.6}, "hole_density_of_states_mass_mₑ": 2.3, "effective_density_of_valence_states_at_300_K_per_cm3": 9e+19, "valence_top_at": "Γ", "distance_to_the_next_valence_band_eV": 0.13}, "structure": {"cell": {"a": 9.862, "b": 9.043, "c": 5.357, "beta": 107.41}, "sites": [["Na", "4e", 0, 0.1985, 0.25], ["Sc", "4e", 0, 0.6041, 0.25], ["Si", "8f", 0.2088, 0.0872, 0.7541], ["O", "8f", 0.1186, 0.4206, 0.1467], ["O", "8f", 0.1403, 0.2482, 0.6918], ["O", "8f", 0.1496, 0.0068, 0.9777]], "relaxed_in": "r²SCAN", "starting_structure": "a measured one from the Crystallography Open Database"}, "ground_state": {"method": "r²SCAN", "program": "dft", "energy_above_hull_meV_per_atom": 0, "magnetic_order": "none"}, "notes_on_the_results": {"on_the_method": {"known_error": "We have no test on bands as narrow as its electrons', whose masses depend strongly on the functional, and whose real carriers often hop as small polarons, while in our tests the holes' masses of nine semiconductors were 13% off HSE06's."}}, "run_times": {"this_property": ["r²SCAN single point with band energies, 5 runs (20 atoms, 45 k-points): from 7 s (bands at 87 k-points) to 17 s (bands at 288 k-points) on 16 vCPUs (AMD EPYC), summing to 57 s.", "r²SCAN single point with band energies (20 atoms, 45 k-points, bands at 1 k-point): 9 s on 4 vCPUs (AMD EPYC).", "BoltzTraP2, band interpolation and Boltzmann transport (20 atoms, 7 bands, 411 irreducible k-points): 6 s on 4 vCPUs (Intel Xeon).", "Together these used 16 vCPU-minutes."]}}